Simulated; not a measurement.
{"formula": "Ca2H3B5O11", "space_group": "C2", "property": "spin–orbit splittings at the band edges", "method": {"name": "r²SCAN with spin–orbit coupling", "program": "dft", "known_error": "In our tests on 11 semiconductors with no atom heavier than tellurium, r²SCAN's split-off energies were typically 5% under the measured ones (in Carrier and Wei, arXiv:cond-mat/0403409), while its gaps are usually too narrow, and its spin splittings have had only one test against measurement (Sakano et al., arXiv:1205.3005)."}, "notes": ["The bands, and so the gap, were made self-consistent with spin–orbit coupling, with no atom moved.", "Coordinates of k are in the reciprocal axes of the conventional cell.", "The remaining notes are on the crystal's structure and ground state.", "The gap in r²SCAN is typically 20 to 30% too narrow, by our tests."], "values": {"r²SCAN_gap_without_the_coupling_eV": 6.18, "r²SCAN_gap_with_the_coupling_eV": 6.18, "valence_top_at": "near k = (0.03, 0, 0.47)", "conduction_bottom_at": "Γ", "valence_spin_splitting_meV": 1, "valence_spin_splitting_coefficient_α_eV_Å": "under 0.05", "conduction_spin_splitting_meV": 0, "conduction_spin_splitting_coefficient_α_eV_Å": "under 0.05"}, "structure": {"cell": {"a": 10.096, "b": 7.736, "c": 6.181, "beta": 126.83}, "sites": [["Ca", "4c", 0.2108, 0, 0.9283], ["H", "2a", 0, 0.7306, 0], ["H", "4c", 0.0027, 0.6964, 0.2802], ["B", "2b", 0, 0.3835, 0.5], ["B", "4c", 0.0708, 0.2081, 0.2514], ["B", "4c", 0.23, 0.4679, 0.4787], ["O", "2a", 0, 0.1169, 0], ["O", "4c", 0.0575, 0.289, 0.7445], ["O", "4c", 0.0782, 0.7278, 0.9075], ["O", "4c", 0.1466, 0.0741, 0.468], ["O", "4c", 0.1436, 0.496, 0.5812], ["O", "4c", 0.1944, 0.3366, 0.3036]], "relaxed_in": "r²SCAN", "starting_structure": "a calculated one from the Open Quantum Materials Database"}, "ground_state": {"method": "r²SCAN", "program": "dft", "energy_above_hull_meV_per_atom": 5, "magnetic_order": "none"}, "notes_on_the_results": {"notes": ["Without the coupling, neither edge is a threefold level that lies clear of the other bands, so no split-off energy is given.", "Spins at the valence edge: the band's two branches lie within 1 meV of each other. Near the zone-boundary point k = (0, 0, 0.5) they have no splitting that is linear in k, or one with a coefficient under 0.05 eV Å. The fit gives about 0.009, which is too small to be resolved here.", "Spins at the conduction edge: the band's two branches lie within 1 meV of each other. Near Γ they have no splitting that is linear in k, or one with a coefficient under 0.05 eV Å."]}, "run_times": {"this_property": ["r²SCAN+SOC single point with band energies (21 atoms, 45 k-points, with a search for the band edges over many further k-points): 37 s on 16 vCPUs (AMD EPYC)."]}}